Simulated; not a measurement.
{"formula": "RbHgRhF6", "space_group": "P312", "property": "spin–orbit splittings at the band edges", "method": {"name": "r²SCAN with spin–orbit coupling", "program": "dft", "known_error": "In our tests on 11 semiconductors with no atom heavier than tellurium, r²SCAN's split-off energies were typically 5% under the measured ones (in Carrier and Wei, arXiv:cond-mat/0403409), while its gaps are usually too narrow, and its spin splittings have had only one test against measurement (Sakano et al., arXiv:1205.3005)."}, "notes": ["The bands, and so the gap, were made self-consistent with spin–orbit coupling, with no atom moved.", "Coordinates of k are in the reciprocal axes of the conventional cell.", "The remaining notes are on the crystal's structure and ground state.", "In our tests on compounds of Rh, Ir, Pd, Pt or Au with oxygen or a halogen, the gap in r²SCAN was typically 30 to 50% narrower than HSE06's, which may itself be too wide."], "structure": {"cell": {"a": 5.828, "c": 5.783}, "sites": [["Rb", "1a", 0, 0, 0], ["Hg", "1d", "1/3", "2/3", 0.5], ["Rh", "1f", "2/3", "1/3", 0.5], ["F", "6l", 0.3885, 0.0445, 0.6878]], "relaxed_in": "r²SCAN", "starting_structure": "a calculated one from the Alexandria database"}, "values": {"r²SCAN_gap_without_the_coupling_eV": 1.98, "r²SCAN_gap_with_the_coupling_eV": 1.87, "valence_top_at": "near k = (0.67, −0.33, 0.33)", "conduction_bottom_at": "Γ", "valence_spin_splitting_meV": 77, "conduction_spin_splitting_meV": 0, "conduction_spin_splitting_coefficient_α_eV_Å": "under 0.05"}, "ground_state": {"method": "r²SCAN", "program": "dft", "energy_above_hull_meV_per_atom": 6, "magnetic_order": "none"}, "notes_on_the_results": {"notes": ["Without the coupling, the valence edge at L has three levels within 255 meV. With it, the second pair of levels there lies 195 meV lower than the first, and the third 370 meV lower. The closest fit to one threefold level has a split-off energy of 226 meV, with the reverse of the coupling's sign in p orbitals. That doesn't count as a value, since unrelated levels can fit an energy so far under their spread by chance.", "Without the coupling, the conduction edge isn't a threefold level that lies clear of the other bands, so it gets no split-off energy.", "Spins at the valence edge: the band's two branches lie 77 meV apart, with their spins along [0 0 1]. The edge is a valley away from the k-points at which time reversal makes them meet, so it has no linear coefficient. Of such points the band comes nearest to the edge at M, 37 meV lower, near which its branches part by 2αk, with α of 0.17 eV Å along [0 1 0], 0.12 along [2 1 0], and next to nothing at right angles to both.", "Spins at the conduction edge: the band's two branches lie within 1 meV of each other. Near Γ they have no splitting that is linear in k, or one with a coefficient under 0.05 eV Å."]}, "run_times": {"this_property": ["r²SCAN+SOC single point with band energies (9 atoms, 4×4×4 k-mesh, with a search for the band edges over many further k-points): 15 s on 16 vCPUs (AMD EPYC)."]}}